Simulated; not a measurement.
{"material": "amorphous Sb₂₈Ge₂₄Se₂₅Te₂₃", "family": "infrared chalcogenide glasses", "design": {"base": "Ge", "second": "Sb", "second_percent": 28, "third": "Te", "third_percent": 23, "fourth": "Se", "fourth_percent": 25}, "nominal_atomic_percent": {"Ge": 24.0, "Sb": 28.0, "Se": 25.0, "Te": 23.0}, "method": "One cell of this glass, which learned potentials quenched from the melt and DFT then relaxed. One cell's values scatter about the glass's. The melts were cooled under a load, which was chosen to bring six trial glasses near their measured densities. So fast a quench leaves more disorder than a real glass has, and the composition may really crystallise or unmix. VASP then calculated the cells in r²SCAN+rVV10 at one k-point, without spin. A learned potential proposes how the ions follow a strain or a field, and directions in which it slides are pinned. That can leave one cell's modulus a fifth too high. The moduli are Voigt's averages, an upper bound. Neighbours are counted within 0.4 Å of the sum of their covalent radii but not across four-membered rings, and their means are over the atoms. The mean bond length averages each kind of bond's median. The formation energy is from the elements' crystals and molecules, with no correction. The electrons' responses are plain r²SCAN's. The spectrum is of independent electrons on a finer mesh, with the empty bands raised by HSE06's shift. Tauc's line is fitted where α is 100,000 to 400,000 per cm. The index is at 1550 nm, from that spectrum alone. The index leaves out the defects' absorption, below the Tauc gap or under 0.25 eV in r²SCAN. A nearly gapless cell's index can be a fifth from the others'.", "check_against_measurements": {"summary": "Against measurements on chalcogenide films and glasses, this method's mean error, and its root-mean-square error in a change, were: density 3% low and 4% (32 cases, and 1 with no value); Young's modulus 14% low and 20% (32 cases); index 7% high and 11% (18 cases); dielectric constant κ 4% high and 24% (8 cases, and 2 with no value); Tauc gap 22% low and 29% (27 cases). Over amorphous materials of all sorts, they were 1% high and 2% for 50 bond lengths, and 1% high and 13% for 53 coordination numbers. Between like materials the Tauc gap did no better than predicting no change. There were too few cases to judge dielectric constant κ. No formation energy or thermal conductivity was compared.", "properties": {"density": {"bar": "met", "least_change_taken_as_resolved": "10%"}, "Young's modulus": {"bar": "missed, with an error in a change of 20%, against a bar of 13% and 44% for predicting no change", "least_change_taken_as_resolved": "22%"}, "refractive index": {"bar": "missed, with an error in a change of 11%, against a bar of 3.5% and 22% for predicting no change", "least_change_taken_as_resolved": "13%"}, "mean bond length": {"bar": "missed, with an error in a change of 2.7% among films, against a bar of 2% and 22% for predicting no change", "least_change_taken_as_resolved": "4%"}, "mean coordination number": {"bar": "missed, with an error in a change of 13% (15% among films), against a bar of 10% and 69% for predicting no change", "least_change_taken_as_resolved": "17%"}}, "failed": {"Tauc gap, between like materials": "an error in a change of 29%, against a bar of 9% and 24% for predicting no change"}}, "atoms_in_the_cell": {"Ge": 24, "Sb": 28, "Se": 25, "Te": 23}, "density_g_per_cm3": 5.359, "youngs_modulus_gpa": 23.274, "mean_coordination": 2.84, "mean_bond_length_angstrom": 2.686, "formation_energy_ev_per_atom": -0.028, "static_dielectric_constant": 32.85, "refractive_index": 4.538, "tauc_gap_ev": 0.476, "bulk_modulus_gpa": 18.372, "shear_modulus_gpa": 9.029, "electronic_dielectric_constant": 16.404, "hse06_gap_between_levels_at_gamma_ev": 0.872, "failures": [], "structure_from_the_learned_potential": {"cubic_cell_side_angstrom": 14.544, "positions_angstrom": {"Ge": [[12.469, 6.542, 12.17], [10.103, 14.354, 7.578], [10.308, 3.209, 6.853], [2.72, 0.089, 0.286], [6.611, 14.535, 3.652], [9.423, 4.672, 13.079], [12.47, 10.387, 7.03], [3.126, 10.724, 0.289], [0.178, 1.767, 8.178], [13.255, 10.696, 12.981], [12.841, 12.474, 0.203], [14.293, 0.413, 2.396], [1.131, 1.957, 0.892], [13.798, 12.704, 9.783], [1.202, 11.205, 10.179], [6.186, 8.367, 14.023], [3.508, 12.01, 10.405], [0.952, 8.167, 4.492], [7.431, 12.14, 5.512], [11.823, 2.342, 9.929], [5.637, 13.423, 1.723], [12.801, 5.356, 8.698], [13.212, 2.678, 4.477], [3.01, 4.338, 9.99]], "Sb": [[6.775, 12.307, 13.246], [10.173, 4.658, 9.03], [9.975, 9.509, 4.349], [4.562, 10.083, 12.009], [8.112, 2.46, 9.94], [0.529, 3.06, 13.02], [2.636, 3.823, 6.077], [3.165, 3.37, 1.906], [6.846, 5.213, 7.247], [7.107, 11.166, 1.372], [4.344, 6.168, 6.104], [3.653, 1.841, 4.242], [9.572, 13.399, 13.535], [4.234, 8.417, 8.125], [10.485, 4.193, 4.374], [9.78, 9.29, 13.263], [13.939, 5.138, 6.245], [5.763, 14.145, 8.122], [6.118, 6.597, 11.082], [2.413, 6.867, 0.804], [12.163, 6.548, 4.513], [11.078, 2.01, 0.755], [1.486, 5.353, 3.086], [3.448, 7.605, 10.77], [10.385, 7.649, 6.518], [1.541, 11.333, 6.358], [6.317, 4.204, 1.154], [3.153, 0.035, 10.987]], "Se": [[13.227, 7.334, 9.904], [14.357, 3.756, 9.708], [12.309, 8.705, 13.954], [0.771, 9.841, 12.093], [8.725, 13.507, 4.048], [10.612, 11.806, 0.845], [14.364, 12.538, 2.022], [7.685, 3.25, 12.434], [8.784, 0.742, 0.578], [10.794, 11.574, 5.608], [12.17, 1.707, 7.158], [5.531, 4.412, 9.792], [8.416, 8.341, 0.695], [1.104, 7.005, 6.716], [5.034, 9.476, 1.491], [8.488, 1.645, 6.88], [5.302, 13.236, 5.233], [1.982, 13.331, 12.987], [14.059, 10.294, 5.012], [5.468, 5.983, 13.845], [0.622, 1.043, 4.585], [1.071, 9.679, 8.361], [14.174, 0.474, 10.332], [13.256, 12.744, 7.505], [4.273, 11.937, 8.15]], "Te": [[9.924, 0.312, 10.34], [3.247, 9.632, 4.875], [5.348, 5.998, 3.101], [7.157, 9.7, 4.749], [3.128, 12.802, 2.241], [11.79, 0.581, 3.215], [7.268, 10.353, 11.19], [12.671, 0.251, 13.607], [11.754, 11.542, 11.014], [5.26, 0.753, 14.5], [3.238, 2.146, 8.303], [11.725, 3.577, 12.563], [6.051, 0.151, 10.932], [9.223, 4.829, 1.124], [13.641, 4.156, 2.134], [3.284, 2.996, 12.371], [7.079, 7.812, 8.379], [6.485, 2.57, 3.976], [9.622, 6.919, 11.636], [0.622, 5.892, 13.303], [8.025, 12.386, 8.033], [1.057, 9.273, 1.327], [8.431, 6.215, 4.9]]}}, "structure_relaxed_by_dft": {"cubic_cell_side_angstrom": 14.608, "positions_angstrom": {"Ge": [[12.442, 6.695, 12.004], [10.119, 14.364, 7.833], [10.29, 3.109, 6.991], [2.735, 0.088, 0.24], [6.728, 0.018, 3.611], [9.395, 4.722, 13.187], [12.595, 10.488, 7.126], [3.181, 10.8, 0.3], [0.24, 1.938, 8.231], [13.366, 10.766, 12.889], [13.008, 12.458, 0.131], [14.425, 0.349, 2.406], [1.145, 1.957, 0.936], [13.988, 12.813, 9.702], [1.268, 11.29, 10.13], [6.148, 8.461, 14.027], [3.549, 12.216, 10.305], [0.813, 8.081, 4.495], [7.542, 12.168, 5.49], [11.827, 2.397, 10.079], [5.824, 13.597, 1.582], [12.732, 5.425, 8.798], [13.497, 2.433, 4.703], [2.992, 4.538, 10.051]], "Sb": [[6.901, 12.373, 13.296], [10.178, 4.561, 9.223], [10.224, 9.61, 4.408], [4.585, 10.219, 12.024], [7.915, 2.381, 10.172], [0.501, 3.175, 13.183], [2.595, 3.91, 6.054], [3.256, 3.246, 1.98], [6.795, 5.171, 7.318], [7.262, 11.223, 1.323], [4.352, 6.264, 6.162], [3.676, 1.772, 4.396], [9.751, 13.277, 13.549], [4.195, 8.548, 8.184], [10.337, 4.128, 4.451], [9.788, 9.367, 13.136], [13.886, 5.046, 6.412], [5.669, 14.299, 7.897], [6.169, 6.714, 11.115], [2.364, 6.809, 0.662], [12.202, 6.354, 4.517], [11.128, 1.898, 0.681], [1.75, 5.368, 3.176], [3.47, 7.741, 10.878], [10.512, 7.662, 6.537], [1.456, 11.318, 6.181], [6.352, 4.302, 1.334], [2.969, 0.171, 11.022]], "Se": [[13.175, 7.536, 9.801], [14.334, 3.854, 9.84], [12.383, 8.728, 13.764], [0.816, 9.907, 12.035], [8.843, 13.583, 4.066], [10.851, 11.768, 0.903], [14.601, 12.575, 1.884], [7.577, 3.32, 12.629], [8.872, 0.582, 0.454], [10.768, 11.648, 5.866], [12.09, 1.577, 7.337], [5.524, 4.496, 9.863], [8.424, 8.462, 0.54], [0.939, 6.974, 6.772], [5.135, 9.591, 1.479], [8.464, 1.537, 7.096], [5.38, 13.161, 5.058], [2.213, 13.235, 13.044], [13.963, 10.221, 4.931], [5.537, 6.092, 13.95], [0.816, 0.722, 4.579], [1.111, 9.747, 8.296], [14.526, 0.445, 10.331], [13.493, 12.856, 7.407], [3.972, 12.295, 7.93]], "Te": [[9.867, 0.35, 10.603], [3.161, 9.433, 4.877], [5.304, 6.153, 3.165], [7.369, 9.729, 4.667], [3.321, 12.928, 2.192], [11.963, 0.549, 3.289], [7.355, 10.446, 11.222], [12.761, 0.156, 13.587], [11.906, 11.696, 10.922], [5.214, 0.901, 14.492], [3.142, 2.264, 8.422], [11.668, 3.566, 12.689], [5.961, 0.119, 10.775], [9.343, 4.776, 1.212], [13.879, 4.058, 2.468], [3.255, 3.349, 12.534], [7.053, 7.839, 8.359], [6.535, 2.58, 4.124], [9.609, 6.959, 11.574], [0.039, 5.865, 13.934], [7.835, 12.45, 8.064], [1.167, 9.236, 1.341], [8.493, 6.255, 5.06]]}}, "run_times": ["melt and quench on a learned NEP in LAMMPS, and an anneal on PET-MAD-S 1.6, 6 runs (100 atoms): 946 to 1,264 s each on 4 vCPUs (AMD EPYC).", "r²SCAN+rVV10 relaxation in VASP, 6 runs (100 atoms): 499 to 1,232 s each on 16 vCPUs (AMD EPYC, Intel Xeon).", "r²SCAN response to a field in VASP, 4 runs (100 atoms): 2,032 to 4,271 s each on 16 vCPUs (AMD EPYC, Intel Xeon).", "r²SCAN+rVV10 force constants in VASP, 4 runs (100 atoms): 454 to 694 s each on 16 vCPUs (AMD EPYC, Intel Xeon).", "r²SCAN+rVV10 elastic constants in VASP, 6 runs (100 atoms): 675 to 1,322 s each on 16 vCPUs (AMD EPYC).", "HSE06 levels in VASP, 4 runs (100 atoms): 169 to 213 s each on 16 vCPUs (AMD EPYC, Intel Xeon).", "r²SCAN optical spectrum in VASP, 4 runs (100 atoms): 631 to 835 s each on 16 vCPUs (AMD EPYC)."]}